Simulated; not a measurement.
{"formula": "BaAgZnSn2", "space_group": "I-4m2", "property": "Mössbauer parameters", "of": {"nucleus": "119Sn"}, "method": {"name": "r²SCAN", "program": "dft", "known_error": "In our tests its isomer shifts missed 27 measured ones by 0.12 mm/s on average, and its splittings were typically a quarter off, and too large for tin(II)."}, "notes": ["The parameters are for atoms at rest. Velocities are for the γ ray of 23.87 keV. The splitting has the sign of eQVzz, for the excited level's tabulated quadrupole moment Q of −132 mb (Stone, IAEA, INDC(NDS)-0833, 2021).", "The isomer shift is against CaSnO₃ or SnO₂, from the density at the nucleus by a straight line that is fitted to the measured shifts of 27 sites. How well it ranks similar crystals hasn't been tested.", "Spin–orbit coupling is left out, which can move the gradients at and beside Sn. In our tests it moved some heavy elements' by next to nothing, and Bi's in Bi₂Se₃ by over half."], "values": {"sites": {"Sn": {"isomer_shift_mm_per_s": 1.97, "quadrupole_splitting_mm_per_s": -0.75, "Vzz_1e21_V_per_m2": 8.76, "asymmetry": 0.47, "Vzz_axis": "along c (towards a neighbouring Sn)"}}}, "structure": {"cell": {"a": 4.783, "c": 11.577}, "sites": [["Ba", "2a", 0, 0, 0], ["Ag", "2c", 0, 0.5, 0.25], ["Zn", "2d", 0, 0.5, 0.75], ["Sn", "4e", 0, 0, 0.3745]], "relaxed_in": "r²SCAN", "starting_structure": "a calculated one from the Open Quantum Materials Database"}, "ground_state": {"method": "r²SCAN", "program": "dft", "energy_above_hull_meV_per_atom": 9, "magnetic_order": "none"}, "notes_on_the_results": {"notes": ["By Löwdin's projections, Sn's valence shell holds 1.50 s and 3.23 p electrons, of which the p orbital along the axis of Vzz holds 0.94 electrons, and the two across it 1.14 each on average. These counts move charge from anions to cations, so they compare only between sites with like neighbours, and to about 0.03 electron. In our tests such counts followed large changes of a gradient, but not always those of about 10%. In a few test crystals an s electron was worth about +3.6 mm/s of shift, and a p electron −0.4."]}, "run_times": {"this_property": ["r²SCAN single point with electric field gradients, 2 runs (5 atoms): 34 s (1,600 k-points) and 55 s (3,087 k-points) on 4 vCPUs (AMD EPYC).", "r²SCAN single point (5 atoms, 864 k-points): 30 s on 4 vCPUs (AMD EPYC).", "Together these used 7.9 vCPU-minutes."]}}